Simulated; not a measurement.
{"formula": "Cu2CoSnS4", "space_group": "I-42m", "property": "barrier to an ion's migration", "of": {"ion": "Cu", "charge": 1, "mechanism": "vacancy", "path": "the easiest"}, "method": {"name": "HSE06 in a supercell, on paths from nudged elastic bands in the learned potential PET-OMat", "program": "The DFT code, with UPET 0.3.1 and ASE 3.30 for the paths", "known_error": "In our tests on 21 barriers of charged defects in insulators, nearly all of them vacancies, HSE06 missed the measured one by 0.16 eV on average and was too low in 17, where r²SCAN missed by 0.13 eV; none of those tests was on a magnet."}, "notes": ["The barrier is the least energy, above the lowest form of one isolated vacancy, at which the hops that were found join into an endless path. The energy to make the vacancy, its binding to other defects, and zero-point motion are left out.", "The supercell has 64 atoms and repeats every 10.8 Å, with the crystal's lattice held. The vacancy is made by removing Cu⁺, against a uniform background charge, so no polaron goes with it. The lattice is r²SCAN's, and HSE06's own could give another barrier. The potential has no notion of charge, so its own energies may be those of another charge.", "The potential's own figures and the size corrections come from structures that the learned potential PET-OMat relaxed and DFT didn't. The potential was trained on PBE, and has no notion of charge.", "Each energy has its own size correction, for the strain between the defect and its periodic copies, which the potential finds in a cell of 320 atoms.", "HSE06 samples the supercell's whole zone with a mesh of 9 k-points.", "The search follows a limited number of forms and hops, and can miss a lower path.", "Fixed settings of the search for hops, unless a run says otherwise: BFGS relaxes the defect's forms to 0.015 eV/Å or for 150 steps, whichever comes first. Each hop is first relaxed halfway along, in up to 5 of the roomiest ways past the atoms in between. Only hops that may bear on a barrier, and a few more, get a band, by one of those ways. Another way gets one only if its middle lies below that band's top, so a lower way can be missed. A band starts with 5 to 9 images between its ends, and has springs of 1 eV/Å² and the improved tangent. FIRE moves it to 0.3 eV/Å or for 25 steps, and then, with its top image climbing and looser limits for the others, to 0.04 eV/Å or for 80 steps. A band that passes a resting place is split there. A top image that hasn't settled is then moved on its own, by BFGS. A hop is given up if its ends relax to other places, if over 0.12 eV/Å is left on its top image, or if an atom jumps over 2.2 Å between images. In a larger cell BFGS relaxes each form and saddle to 0.01 eV/Å or for 110 steps, with a saddle kept from moving along its unstable mode, or along its band if none is found. It counts as lost there if its fastest atom's distance to one of its 4 nearest neighbours changes by over 0.3 Å. Any band still running 120 minutes into the search is stopped, and so is any relaxation at 180 minutes.", "Fixed settings of the denser bands in PET-OMat: up to 12 hops that still have no saddle, and may decide the easiest path or the barrier that was asked for, get such bands from two starts, and keep the lower. Those have 7 to 35 images between their ends, whatever number the run has set, and springs of 5 eV/Å². FIRE moves them whole for up to 250 steps, and only then do their top images climb, by BFGS. They are given up 220 minutes into the search, and in this potential the search's other two limits on time are 180 minutes longer than usual.", "Fixed settings of DFT's correction of a hop: it takes up to 10 quasi-Newton steps, which start from the potential's force constants and move no atom over 0.2 Å. They end once the next is predicted to change the energy by under 0.02 eV, or 0.06 after the last that is allowed, and that change is added. A saddle whose first forces reach 0.15 eV/Å (rms) is also tested by a step off it, if any step is left. HSE06 takes its own such steps after the semilocal functional's, from that one's geometry and force constants wherever it has settled the cell.", "The values leave out spin–orbit coupling.", "The remaining notes are on the crystal's structure and ground state.", "r²SCAN can choose the wrong magnetic order, or give one to a crystal that really has none."], "caution": "Some of these results are doubtful; see the notes after them.", "structure": {"cell": {"a": 5.382, "c": 10.712}, "sites": [["Cu", "4d", 0, 0.5, 0.25], ["Co", "2a", 0, 0, 0], ["Sn", "2b", 0, 0, 0.5], ["S", "8i", 0.2369, 0.2369, 0.1315]], "relaxed_in": "r²SCAN", "starting_structure": "a measured one from the Crystallography Open Database"}, "values": {"barrier_eV": 1.05, "path_crosses_the_crystal": "in the ab plane", "hops_calculated_in_DFT": [{"between": "two Cu sites", "length_Å": 3.81, "direction": "along ⟨110⟩", "saddle_above_the_lowest_form_eV": 1.05}], "neighbours_of_the_moving_ion": {"at_the_limiting_saddle": "3 S at 2.21 to 2.41 Å and 1 Co at 2.65 Å", "nearest_other_atom_there": "S at 2.90 Å", "nearest_S_there_had_they_not_moved": "2.01 to 2.45 Å", "nearest_S_when_it_is_on_its_lattice_site": "4 at 2.29 Å"}, "size_correction_in_the_barrier_eV": -0.01, "by_the_learned_potential_alone": {"barrier_eV": 0.92, "energies_along_the_limiting_hop_without_size_correction_eV": [0.0, 0.19, 0.55, 0.86, 0.93, 0.85, 0.54, 0.19, 0.0], "limiting_hop_bows_by_Å": 0.8}}, "ground_state": {"method": "r²SCAN", "program": "dft", "energy_above_hull_meV_per_atom": 0, "magnetic_order": "antiferromagnetic"}, "notes_on_the_results": {"notes": ["For comparison, r²SCAN by the DFT code puts the limiting saddle 0.99 eV above the same form of the vacancy, with the same correction for the cell's size, where HSE06 has 1.05. r²SCAN's forces were already small for the vacancy, which it left as the potential had relaxed it.", "The supercell's net moment is 0.0 μB with the vacancy at rest, and 0.0 at the saddle. Each was started from one pattern of spins, and other states of the spins or orbitals, which weren't searched, could shift the barrier.", "On the vacancy as the potential had relaxed it, HSE06 found forces of 0.33 eV/Å (rms), and took 2 steps, which moved atoms by up to 0.05 Å. On the saddle as r²SCAN had relaxed it, HSE06 found forces of 0.37 eV/Å (rms), and took 2 steps, which moved atoms by up to 0.17 Å.", "Of 3 candidate hops, the potential has a finished band for each. With no correction for the cell's size, it has the limiting hop's top at 0.93 eV. The lowest hops that this calculation left to the potential are one of 5.36 Å along c, with its top at 1.25 eV; one of 5.38 Å along a, at 1.43 eV.", "HSE06's barrier was sought only for the easiest path. In the semilocal functional, the easiest path takes 0.99 eV, and joining hops into one network in all three directions takes 1.36 eV, by a calculation that rests partly on structures which only the potential relaxed.", "To the potential this lattice is squeezed, with a mean pressure of 1.5 GPa, which can shift its own values. PET-OMat takes no spins as input, and learned mostly from parallel ones.", "In the supercell the potential has 0.93 eV for the saddle that limits its own easiest path, and on the same structures, with no atom moved, a second potential, MACE-MPA-0, has 0.94 eV.", "The remaining notes are on the crystal's structure and ground state.", "Without a U, the gap in r²SCAN of a compound with moments on an open d shell can be several times too narrow."]}, "run_times": {"this_property": ["PBEsol+U single point, 2 runs (16 atoms, 15 k-points, spin-polarised): 13 to 17 s each on 4 vCPUs (AMD EPYC).", "PBEsol+U search for the lowest filling of the orbitals (16 atoms, 15 k-points, spin-polarised, light settings): 57 s on 4 vCPUs (AMD EPYC).", "HSE06 single point, 2 runs (16 atoms, 15 k-points, spin-polarised): 23 to 31 s each on 16 vCPUs (AMD EPYC).", "HSE06 single point, 7 runs (63 atoms, 9 k-points, spin-polarised, charged cell): 2.7 to 5.8 min each on 32 vCPUs (AMD EPYC), summing to 33 min.", "r²SCAN single point (16 atoms, 15 k-points, spin-polarised): 20 s on 4 vCPUs (AMD EPYC).", "r²SCAN single point, 3 runs (63 atoms, 9 k-points, spin-polarised, charged cell): 44 to 63 s each on 16 vCPUs (AMD EPYC), summing to 2.6 min.", "The learned potential PET-OMat, relaxations and nudged elastic bands for a vacancy's hops, then single points of the smaller cell in MACE-MPA-0 (63 atoms, at least 3 paths, minima and saddles relaxed again with 319 atoms): 2.9 min on 16 vCPUs (AMD EPYC).", "The learned potential PET-OMat, finite-difference Hessian to precondition DFT's steps, 2 runs (63 atoms): 42 to 43 s each on 4 vCPUs (AMD EPYC).", "Together these used 20 vCPU-hours."]}}